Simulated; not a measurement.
{"formula": "CaPdZnGa", "space_group": "R3m", "property": "relaxed structure and formation energy", "method": {"name": "r²SCAN", "program": "dft", "known_error": "On alloys and other crystals with few anions or none in our tests, it missed measured formation enthalpies by 0.05 eV per atom and volumes by 1.5% on average. Its competing phases and elements may have used any of our builds. Put on one zero, their energies agreed within 0.13 meV per atom in nine of ten, but about one magnetic run in fifty ended in another state."}, "notes": ["The hull is built from a list of measured and predicted phases of these elements, in the same method. Most of those were relaxed by a learned potential and then loosely by DFT, which in a few left the potential's cell as it was.", "In our tests the cohesive energies of 22 transition metals missed by 0.4 eV per atom on average, and a compound carries its elements' errors in proportion.", "The states at the Fermi level are averaged over about 0.1 eV.", "Our list of phases has no other structure of this formula, so none was compared."], "values": {"formation_energy_eV_per_atom": -0.568, "energy_above_hull_meV_per_atom": 77, "cohesive_energy_eV_per_atom": 3.19, "band_gap_eV": 0.0, "states_at_fermi_level_per_eV_per_atom": 0.51, "unenhanced_sommerfeld_coefficient_mJ_per_K2_per_mol_of_atoms": 1.2, "density_g_per_cm3": 5.65, "volume_Å3_per_atom": 20.71, "magnetic_order": "none", "dimensions_of_bonding": 3, "is_polar": true, "nearest_neighbours_Å": {"Pd–Ga": 2.52, "Pd–Zn": 2.65, "Ca–Pd": 2.91}, "neighbours": {"Ca": "4 Pd (1 at 2.91 and 3 at 3.30 Å), 4 Zn (1 at 2.99 and 3 at 3.25 Å) and 3 Ga at 3.24 Å", "Pd": "3 Ga at 2.52 Å, 3 Zn at 2.65 Å and 4 Ca (1 at 2.91 and 3 at 3.30 Å)", "Zn": "3 Pd at 2.65 Å, 3 Ga at 2.69 Å and 4 Ca (1 at 2.99 and 3 at 3.25 Å)", "Ga": "3 Pd at 2.52 Å, 3 Zn at 2.69 Å and 3 Ca at 3.24 Å"}, "lowest_mixture_of_other_formulas": [{"formula": "Ca2PdGa3", "space_group": "Cm", "share_of_atoms": 0.5, "formation_energy_eV_per_atom": -0.694, "structure_is_from": "Alexandria"}, {"formula": "CaPd2Zn3", "space_group": "P6/mmm", "share_of_atoms": 0.5, "formation_energy_eV_per_atom": -0.596, "structure_is_by_analogy": true}], "energy_above_that_mixture_meV_per_atom": 77}, "structure": {"cell": {"a": 4.354, "c": 15.138}, "sites": [["Ca", "3a", 0, 0, 0], ["Pd", "3a", 0, 0, 0.1919], ["Zn", "3a", 0, 0, 0.8025], ["Ga", "3a", 0, 0, 0.5317]], "relaxed_in": "r²SCAN", "before_relaxation": {"source": "a calculated one from the Alexandria database", "space_group": "R3m", "cell": {"a": 4.4, "c": 15.106}, "sites": [["Ca", "3a", 0, 0, 0], ["Pd", "3a", 0, 0, 0.1944], ["Zn", "3a", 0, 0, 0.7983], ["Ga", "3a", 0, 0, 0.5357]]}}, "notes_on_the_results": {"notes": ["DFT reaches this structure both by itself and after a learned potential has taken the relaxation's first steps. No distortion of lower symmetry was looked for, except any that an order of spins or orbitals brings, so the crystal may be unstable against one.", "The formation energy is relative to fcc Ca, fcc Pd (ferromagnetic in r²SCAN, unlike the real metal; the moments lower that metal by about 10 meV per Pd atom), hcp Zn and α-Ga.", "No lower state came from starting with parallel spins. The relaxation ended with a net 0.09 μB in its cell of 4 atoms, which counts as only a trace, so the final run had no spin."]}, "run_times": {"relaxation_and_ground_state": ["The learned potential PET-MAD, first guess at the structure, which DFT may not use (4 atoms): 10 s on 4 vCPUs (Intel Xeon).", "r²SCAN single point, 5 runs (4 atoms): from 7 s (128 k-points, spin-polarised) to 10 s (448 k-points, spin-polarised, light settings) on 4 vCPUs (AMD EPYC), summing to 41 s.", "r²SCAN relaxation, 3 runs (4 atoms): from 15 s (2,700 k-points, 4 steps) to 27 s (675 k-points, spin-polarised, 6 steps) on 16 vCPUs (AMD EPYC), summing to 64 s.", "r²SCAN relaxation (4 atoms, 196 k-points, 4 steps): 8 s on 4 vCPUs (AMD EPYC).", "r²SCAN single point with band energies (4 atoms, 675 k-points, bands at 264 k-points): 18 s on 4 vCPUs (AMD EPYC).", "Together these used 22 vCPU-minutes."]}}